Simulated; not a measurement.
{"formula": "Cs2SnBr4Cl2", "space_group": "C2/m", "property": "spin–orbit splittings at the band edges", "method": {"name": "r²SCAN with spin–orbit coupling", "program": "dft", "known_error": "In our tests on 11 semiconductors with no atom heavier than tellurium, r²SCAN's split-off energies were typically 5% under the measured ones (in Carrier and Wei, arXiv:cond-mat/0403409), while its gaps are usually too narrow, and its spin splittings have had only one test against measurement (Sakano et al., arXiv:1205.3005)."}, "notes": ["The bands, and so the gap, were made self-consistent with spin–orbit coupling, with no atom moved.", "The crystal has an inversion, which with time reversal keeps every level twofold, so no band's spins are split.", "Coordinates of k are in the reciprocal axes of the conventional cell.", "The remaining notes are on the crystal's structure and ground state.", "The gap of a halide in r²SCAN+rVV10 is typically 25 to 35% too narrow, by our tests."], "structure": {"cell": {"a": 12.848, "b": 7.478, "c": 6.229, "beta": 89.28}, "sites": [["Cs", "4i", 0.3309, 0, 0.2573], ["Sn", "2a", 0, 0, 0], ["Br", "8j", 0.0838, 0.2497, 0.2353], ["Cl", "4i", 0.1591, 0, 0.7744]], "relaxed_in": "r²SCAN+rVV10", "starting_structure": "a calculated one from the Alexandria database"}, "values": {"r²SCAN_gap_without_the_coupling_eV": 2.09, "r²SCAN_gap_with_the_coupling_eV": 2.06, "valence_top_at": "near k = (0.06, 0, 0.28)", "conduction_bottom_at": "Γ", "valence_spin_splitting_meV": 0, "valence_spin_splitting_coefficient_α_eV_Å": 0, "conduction_spin_splitting_meV": 0, "conduction_spin_splitting_coefficient_α_eV_Å": 0}, "ground_state": {"method": "r²SCAN+rVV10", "program": "dft", "energy_above_hull_meV_per_atom": 35, "magnetic_order": "none"}, "notes_on_the_results": {"notes": ["Without the coupling, neither edge is a threefold level that lies clear of the other bands, so no split-off energy is given."]}, "run_times": {"this_property": ["r²SCAN single point, 2 runs (9 atoms): 7 s (30 k-points) and 16 s (120 k-points) on 4 vCPUs (Intel Xeon).", "r²SCAN single point with band energies, 2 runs (9 atoms, 30 k-points): 14 s (bands at 36 k-points) and 21 s (bands at 78 k-points) on 4 vCPUs (Intel Xeon).", "r²SCAN+SOC single point with band energies (9 atoms, 30 k-points, with a search for the band edges over many further k-points): 10 s on 16 vCPUs (Intel Xeon).", "Together these used 6.5 vCPU-minutes."]}}